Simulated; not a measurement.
{"formula": "Cs2As2OF10", "space_group": "P2_1/m", "property": "Bader charges", "method": {"name": "r²SCAN, with Bader's analysis of the density", "program": "our DFT code", "known_error": "In our tests on over 100 crystals, our DFT code's and VASP's mean charges of an element differed by 0.01 e in the median, and by about 0.3 e at most, in perchlorates, where our DFT code's match a calculation with all the electrons."}, "notes": ["A Bader charge is not an oxidation state: in a salt it's usually smaller, and in an alloy it also counts how the atoms share the space.", "Our own script averages the atoms' charges, and gives any maximum of the density on a bond between two like atoms of a non-metal or metalloid to those atoms.", "The remaining notes are on the crystal's structure and ground state.", "The gap of a halide in r²SCAN is typically 25 to 35% too narrow, by our tests."], "structure": {"cell": {"a": 5.596, "b": 10.686, "c": 9.134, "beta": 104.79}, "sites": [["Cs", "4f", 0.1812, 0.0138, 0.2536], ["As", "2e", 0.2747, 0.25, 0.6147], ["As", "2e", 0.4885, 0.25, 0.981], ["O", "2e", 0.5037, 0.25, 0.7888], ["F", "2e", 0.0215, 0.25, 0.6923], ["F", "2e", 0.0658, 0.25, 0.4344], ["F", "2e", 0.4872, 0.25, 0.173], ["F", "2e", 0.5115, 0.25, 0.5226], ["F", "4f", 0.2664, 0.0846, 0.6079], ["F", "4f", 0.2623, 0.133, 0.9528], ["F", "4f", 0.2809, 0.6352, 0.9778]], "relaxed_in": "r²SCAN", "starting_structure": "a calculated one from the Materials Project"}, "values": {"mean_charges_e": {"Cs": 0.96, "As": 3.2, "O": -1.21, "F": -0.71}, "mean_basin_volumes_Å3": {"Cs": 36.0, "As": 5.2, "O": 13.5, "F": 15.4}}, "ground_state": {"method": "r²SCAN", "program": "our DFT code", "energy_above_hull_meV_per_atom": 3, "magnetic_order": "none"}, "notes_on_the_results": {"notes": ["The basins leave out 5% of the cell, where the density is under 0.001 electrons per bohr³."]}, "run_times": {"this_property": ["Our DFT code, r²SCAN single point with Bader charges (30 atoms, 84 k-points): 17 s on 16 vCPUs (AMD EPYC)."]}}